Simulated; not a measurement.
{"material": "amorphous SiO₂/largely crystalline HfO₂ with an oxide layer of Li, at 3.6×10¹⁴ cations/cm²", "family": "thinner and thicker dipole layers between amorphous silica and largely crystalline hafnia", "design": {"dopant": "Li", "codopant": null, "share": 50, "cations": 4}, "added_cations_1e14_per_cm2": {"Li": 3.63}, "method": "Learned potentials made this structure. NEP89 quenched the two films, and PET-MAD relaxed them, and then, with every mass set to 25 u, melted the middle of the stack at 5000 K, held it at 3200 K for 4.5 ps, cooled it to 1400 K in 9 ps and then to 100 K, and relaxed it. r²SCAN at 500 eV (PAW, Γ point, dipole correction) then relaxed it for up to 12 steps, towards 0.12 eV/Å. Atoms tagged 0 stayed where the potentials put them, and those tagged 2 moved as one body. The undoped stacks' and crystalline oxides' values were calculated beforehand in the DFT code, with the same PAW files. A threshold shift is the vacuum step of a blank, which is the same stack with a layer of HfO₂, less this stack's. The blank's layer has as many cations as this one. What HSE06 adds to the blank is taken from a blank with eight. No cell was tested for whether bonds still join the silica to the hafnia.", "check_against_measurements": "At this dose the method failed its check. With La, Al and Y, mean shifts from the blank were 0.165 V off, where predicting no shift gives 0.166, though the three came out in the measured order. From the stack with no layer, which wasn't the check's zero, they were 0.05 V off. The measured values were interpolated or scaled from other doses, and the other elements and quantities are unchecked at this one. No measured shift was compared for Li.", "limits": "There is no silicon channel, gate metal or fixed charge, and the layer was put at the interface by hand. The potentials have no explicit long-range electrostatics. PET-MAD's energies favour large dipoles more than r²SCAN's do, so it probably exaggerates differences between layers. The slab's free faces can set its gap. The melt's height is fixed by an assumed volume for each oxide, which the added thickness mostly repeats.", "note": "This is one small glass. Its step scatters from glass to glass by 0.6 to 1.2 V, depending on the layer, so only the mean of many is a prediction. A state's shares are as the DFT code divides it among the atoms, and another division would give other shares.", "zero_of_the_shifts": "The blank only adds HfO₂ to HfO₂, which should shift nothing, yet its vacuum step lies 0.21 ± 0.05 V from that of the stack with no layer, for an unknown cause. So the zero of these shifts is unsure by about that much, and those from the blank were mostly more negative than the measured ones.", "threshold_shift_of_all_cells_V": {"mean": -0.721, "standard_error": 0.085, "cells": 127, "mean_from_the_stack_with_no_layer": -0.509}, "r2SCAN": {"vacuum_step_hafnia_less_silica_eV": -0.936, "slab_gap_eV": 4.583, "highest_filled_state_shares": {"Si": 0.0, "O": 0.95, "Hf": 0.04, "Li": 0.0}, "lowest_empty_state_shares": {"Si": 0.0, "O": 0.4, "Hf": 0.6, "Li": 0.0}, "threshold_shift_V": -1.022, "largest_force_left_eV_per_angstrom": 0.109, "dopants": {"Li": {"effective_coordination_number": 3.0, "oxygen_bond_angstrom": 1.931, "share_of_its_oxygens_on_Si": 0.75, "share_of_its_oxygens_on_Hf": 0.67}}, "Si_O_Si_bridges": 43, "oxygens_on_one_Si": 10, "O_O_bonds": 0}, "structure_from_the_learned_potentials": {"cell_angstrom": [10.5, 10.5, 27.0], "elements": "Si Si Si O Si O Si O O O O Si Si Si Si O O Si O Si Si O O Si O Si O O Si O O Si O Si O Si Si O Si Si Si O O O O O O O O Si O O O O Si O O O O O O O O O O O O O O O O O O Hf Hf O O O O O O O O O Hf O O O O O O O O Hf O O O Hf O Hf O O Hf O Hf Hf Hf O O O Hf O O Hf Hf O O Hf O O Hf Hf O O O Hf Hf O O Hf Hf O Hf O O O O Hf Hf O O Hf O O O Li Li Li Li O", "tags": "101111000111011101011101101001101000010001110000010101001001000001010111211112112111222122212111221211221122222222112222112121111211212112121221111111", "positions_angstrom": [[4.532, 6.193, 10.664], [4.583, 10.281, 6.264], [5.428, 8.579, 12.394], [0.626, 1.532, 14.146], [0.398, 8.414, 12.161], [8.488, 3.871, 10.177], [7.96, 3.932, 8.65], [3.571, 0.845, 5.506], [2.392, 4.998, 7.768], [2.868, 0.596, 12.964], [5.755, 6.812, 9.794], [8.155, 7.474, 11.893], [2.43, 1.911, 6.023], [3.744, 0.672, 11.601], [5.147, 3.004, 10.587], [3.1, 0.666, 10.078], [4.439, 0.126, 7.867], [1.884, 6.35, 13.969], [9.932, 1.533, 7.522], [7.557, 5.958, 14.402], [8.236, 2.443, 10.954], [4.634, 7.164, 11.978], [4.771, 2.489, 9.045], [1.58, 0.272, 13.858], [6.941, 8.534, 11.783], [3.667, 1.329, 8.669], [3.134, 6.4, 9.886], [2.744, 3.464, 5.595], [8.448, 7.494, 6.821], [9.394, 8.144, 12.699], [4.749, 9.902, 11.728], [3.612, 7.319, 6.551], [3.218, 5.51, 13.839], [7.721, 10.218, 6.083], [0.664, 5.128, 5.902], [2.115, 6.365, 8.6], [6.062, 6.389, 8.29], [6.092, 5.259, 14.427], [2.249, 4.91, 6.143], [8.604, 1.15, 8.376], [9.87, 1.815, 5.919], [4.86, 4.596, 10.832], [0.291, 8.503, 10.527], [8.725, 6.958, 10.456], [9.361, 3.34, 5.581], [0.924, 1.578, 5.454], [7.606, 2.42, 8.191], [9.434, 7.773, 8.099], [8.337, 8.736, 5.78], [10.01, 7.407, 9.559], [4.711, 6.505, 7.429], [4.267, 2.205, 11.7], [7.852, 10.403, 7.695], [6.606, 2.437, 10.935], [9.651, 4.77, 6.325], [9.295, 4.494, 7.897], [0.643, 6.306, 9.246], [6.132, 10.405, 5.737], [3.072, 6.178, 5.495], [7.706, 6.239, 12.804], [4.128, 8.732, 5.965], [7.008, 7.414, 7.515], [8.808, 6.131, 5.99], [6.715, 4.896, 8.279], [2.352, 7.602, 7.561], [0.674, 9.847, 12.864], [8.712, 0.802, 5.339], [1.483, 7.355, 12.706], [2.51, 1.845, 7.65], [8.8, 1.163, 10.001], [5.418, 8.503, 14.0], [8.89, 2.429, 12.381], [8.59, 1.558, 21.587], [3.163, 6.831, 17.448], [8.35, 10.271, 17.527], [4.484, 8.602, 17.928], [6.806, 3.133, 16.067], [8.559, 3.309, 19.633], [9.615, 4.971, 17.934], [1.808, 10.185, 15.388], [0.905, 8.544, 21.661], [1.956, 8.593, 17.649], [7.169, 1.484, 17.924], [1.576, 3.285, 15.937], [4.714, 5.046, 20.117], [8.593, 8.551, 21.597], [8.557, 10.298, 19.641], [1.939, 7.304, 15.348], [5.834, 3.3, 19.821], [3.344, 1.551, 21.599], [8.562, 6.808, 19.632], [4.442, 1.518, 18.021], [0.589, 6.803, 19.832], [2.898, 3.371, 17.498], [0.694, 5.25, 14.121], [10.0, 6.878, 16.205], [3.345, 8.542, 21.587], [7.303, 6.8, 21.214], [1.938, 1.428, 17.596], [9.97, 5.055, 20.118], [7.191, 8.503, 17.631], [7.116, 5.174, 17.547], [7.298, 3.304, 21.213], [3.31, 6.78, 19.639], [8.391, 6.834, 17.47], [3.185, 10.286, 17.517], [9.97, 8.55, 20.13], [3.304, 10.303, 19.642], [3.305, 3.291, 19.634], [3.343, 5.038, 21.593], [9.97, 1.552, 20.126], [0.903, 1.552, 21.656], [0.9, 5.052, 21.651], [7.301, 10.302, 21.221], [5.793, 8.632, 16.055], [8.737, 5.022, 14.904], [0.582, 3.302, 19.835], [2.054, 10.298, 21.231], [6.154, 8.548, 21.645], [0.583, 10.299, 19.847], [8.248, 3.284, 17.546], [5.57, 4.799, 16.285], [6.149, 5.051, 21.643], [9.696, 1.504, 17.995], [8.59, 5.059, 21.584], [0.414, 1.55, 16.241], [5.763, 1.466, 16.478], [7.414, 7.205, 15.496], [4.263, 3.197, 16.008], [2.053, 6.794, 21.224], [0.128, 4.864, 16.016], [4.488, 10.344, 16.007], [4.713, 1.552, 20.123], [9.804, 10.245, 16.041], [6.151, 1.557, 21.646], [6.99, 10.4, 15.933], [9.726, 8.594, 18.002], [4.721, 8.546, 20.121], [0.511, 8.584, 16.294], [5.829, 10.301, 19.837], [1.866, 5.268, 17.334], [2.054, 3.298, 21.222], [5.835, 6.796, 19.822], [4.312, 4.993, 17.981], [9.588, 3.056, 16.048], [9.672, 0.974, 13.049], [2.844, 3.767, 14.394], [9.452, 3.93, 13.405], [4.724, 6.481, 13.904], [4.699, 6.772, 16.142]]}, "structure_after_r2SCAN": {"cell_angstrom": [10.5, 10.5, 27.0], "elements": "Si Si Si O Si O Si O O O O Si Si Si Si O O Si O Si Si O O Si O Si O O Si O O Si O Si O Si Si O Si Si Si O O O O O O O O Si O O O O Si O O O O O O O O O O O O O O O O O O Hf Hf O O O O O O O O O Hf O O O O O O O O Hf O O O Hf O Hf O O Hf O Hf Hf Hf O O O Hf O O Hf Hf O O Hf O O Hf Hf O O O Hf Hf O O Hf Hf O Hf O O O O Hf Hf O O Hf O O O Li Li Li Li O", "tags": "101111000111011101011101101001101000010001110000010101001001000001010111211112112111222122212111221211221122222222112222112121111211212112121221111111", "positions_angstrom": [[4.494, 6.114, 10.639], [4.583, 10.281, 6.264], [5.319, 8.504, 12.3], [0.502, 1.372, 13.989], [0.264, 8.269, 12.094], [8.462, 3.85, 10.181], [7.96, 3.932, 8.65], [3.571, 0.845, 5.506], [2.392, 4.998, 7.768], [2.765, 0.442, 12.9], [5.731, 6.749, 9.802], [8.027, 7.34, 11.802], [2.43, 1.911, 6.023], [3.664, 0.592, 11.556], [5.103, 2.946, 10.612], [3.035, 0.665, 10.037], [4.439, 0.126, 7.867], [1.596, 6.124, 13.843], [9.932, 1.533, 7.522], [7.224, 5.791, 14.216], [8.193, 2.416, 10.938], [4.526, 7.084, 11.936], [4.771, 2.489, 9.045], [1.451, 0.104, 13.764], [6.848, 8.444, 11.726], [3.667, 1.329, 8.669], [3.106, 6.371, 9.877], [2.744, 3.464, 5.595], [8.448, 7.494, 6.821], [9.271, 7.96, 12.643], [4.672, 9.824, 11.6], [3.612, 7.319, 6.551], [2.923, 5.272, 13.726], [7.721, 10.218, 6.083], [0.664, 5.128, 5.902], [2.115, 6.365, 8.6], [6.062, 6.389, 8.29], [5.759, 5.112, 14.178], [2.249, 4.91, 6.143], [8.604, 1.15, 8.376], [9.87, 1.815, 5.919], [4.794, 4.528, 10.842], [0.18, 8.443, 10.48], [8.656, 6.835, 10.381], [9.361, 3.34, 5.581], [0.924, 1.578, 5.454], [7.606, 2.42, 8.191], [9.434, 7.773, 8.099], [8.337, 8.736, 5.78], [9.961, 7.319, 9.531], [4.711, 6.505, 7.429], [4.234, 2.105, 11.711], [7.852, 10.403, 7.695], [6.57, 2.402, 10.936], [9.651, 4.77, 6.325], [9.295, 4.494, 7.897], [0.63, 6.259, 9.223], [6.132, 10.405, 5.737], [3.072, 6.178, 5.495], [7.499, 6.086, 12.634], [4.128, 8.732, 5.965], [7.008, 7.414, 7.515], [8.808, 6.131, 5.99], [6.715, 4.896, 8.279], [2.352, 7.602, 7.561], [0.555, 9.702, 12.753], [8.712, 0.802, 5.339], [1.323, 7.173, 12.589], [2.51, 1.845, 7.65], [8.781, 1.142, 9.998], [5.184, 8.45, 13.882], [8.838, 2.382, 12.36], [8.128, 1.359, 21.352], [2.752, 6.641, 17.204], [7.962, 10.1, 17.291], [4.056, 8.402, 17.702], [6.405, 2.948, 15.816], [8.098, 3.11, 19.398], [9.185, 4.783, 17.711], [1.552, 9.951, 15.268], [0.444, 8.345, 21.426], [1.537, 8.392, 17.475], [6.746, 1.314, 17.7], [1.186, 3.124, 15.759], [4.253, 4.847, 19.882], [8.132, 8.352, 21.362], [8.095, 10.098, 19.406], [1.616, 7.064, 15.231], [5.373, 3.101, 19.586], [2.883, 1.352, 21.364], [8.101, 6.609, 19.396], [4.012, 1.348, 17.779], [0.128, 6.604, 19.597], [2.52, 3.169, 17.283], [0.348, 5.087, 13.937], [9.642, 6.693, 16.018], [2.884, 8.342, 21.352], [6.842, 6.6, 20.978], [1.52, 1.237, 17.395], [9.508, 4.856, 19.883], [6.793, 8.316, 17.451], [6.694, 4.989, 17.286], [6.837, 3.105, 20.978], [2.849, 6.581, 19.404], [7.987, 6.64, 17.239], [2.764, 10.091, 17.278], [9.508, 8.35, 19.895], [2.843, 10.104, 19.407], [2.844, 3.092, 19.398], [2.882, 4.838, 21.358], [9.509, 1.353, 19.89], [0.442, 1.353, 21.42], [0.439, 4.853, 21.416], [6.84, 10.102, 20.986], [5.415, 8.454, 15.915], [8.383, 4.855, 14.759], [0.121, 3.103, 19.6], [1.593, 10.099, 20.996], [5.693, 8.348, 21.41], [0.122, 10.1, 19.612], [7.824, 3.107, 17.298], [5.158, 4.606, 16.015], [5.687, 4.852, 21.408], [9.267, 1.307, 17.762], [8.129, 4.86, 21.349], [0.03, 1.384, 16.042], [5.368, 1.281, 16.256], [7.063, 7.038, 15.299], [3.858, 2.997, 15.75], [1.592, 6.595, 20.989], [-0.236, 4.685, 15.852], [4.123, 10.152, 15.817], [4.252, 1.352, 19.888], [9.459, 10.07, 15.801], [5.69, 1.358, 21.411], [6.624, 10.22, 15.737], [9.307, 8.42, 17.763], [4.26, 8.346, 19.886], [0.12, 8.394, 16.11], [5.368, 10.102, 19.602], [1.457, 5.072, 17.182], [1.592, 3.099, 20.987], [5.374, 6.597, 19.587], [3.912, 4.789, 17.727], [9.211, 2.873, 15.843], [9.626, 0.861, 12.823], [2.499, 3.503, 14.22], [9.27, 3.976, 13.221], [4.379, 6.376, 13.774], [4.331, 6.594, 15.912]]}, "run_times": ["melt and quench of 2 cells with the learned potential PET-MAD, 64 runs (150 atoms): 2,123 to 4,184 s each on 4 vCPUs (AMD EPYC, Intel Xeon).", "r²SCAN relaxation, 127 runs (150 atoms): 63 to 584 s each on 16 vCPUs (AMD EPYC, Intel Xeon).", "HSE06 single point, 4 runs (150 atoms): 293 to 664 s each on 16 vCPUs (AMD EPYC)."]}